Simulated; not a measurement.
{"formula": "MgHg2Se3", "space_group": "Imm2", "property": "point defect", "of": {"defect": "Nd on Hg's site"}, "method": {"name": "HSE06 supercell at one k-point, with the atoms held where r²SCAN+rVV10 left them after a search in PBEsol, and corrected for its size, with the 4f electrons of Nd held in the core, as many as Nd³⁺ has", "program": "VASP 6.6.1, with our DFT code for the band gap and the permittivities, and pydefect 0.10.1 for the correction", "known_error": "This sort of defect wasn't checked systematically, but donors' levels deeper than 0.1 eV were 0.3 eV from measured ones on average, and anion vacancies' 0.5 eV; any level at which the 4f shell of Nd gains or loses an electron is missing, and so is any charge that needs one."}, "notes": ["Charges from +1 to −1 were calculated, in a supercell of 48 atoms whose images lie 10.5 Å apart. There, at one mean-value k-point, away from Γ, VASP relaxed eleven defect structures with PBEsol, and then, with r²SCAN+rVV10, the best at each charge that the defect held. A relaxation stops, often at its first step in the second functional, once it is predicted to gain under 4 meV more in the first or 8 meV in the second, and that gain is counted. One that runs out of steps may have up to 50 meV left. The size correction (after Kumagai and Oba) uses a static permittivity of 14.3 to 16.9 by axis, from our DFT code's perturbation theory with r²SCAN. That functional gives this crystal a direct gap of only 0.53 eV, so the permittivity is a rough one, from a coarse k-mesh that avoids the points of high symmetry.", "Only the nearest neighbours are listed, so longer bonds may be left out.", "A shallow level's depth isn't the hybrid's own, since the model takes its mass and permittivity from the study in r²SCAN."], "caution": "Some of these results are doubtful; see the notes after them.", "structure": {"cell": {"a": 4.314, "b": 12.865, "c": 6.041}, "sites": [["Mg", "2a", 0, 0, 0], ["Hg", "4d", 0, 0.3343, 0.0058], ["Se", "2b", 0, 0.5, 0.2712], ["Se", "4d", 0, 0.1619, 0.2479]], "relaxed_in": "r²SCAN+rVV10", "starting_structure": "a calculated one from the Alexandria database"}, "values": {"host_band_gap_eV": 0.97, "stable_charges": [1, 0], "transition_levels": [{"charges": "+1/0", "above_valence_band_eV": 0.97, "below_conduction_band_eV": 0.0, "kind": "shallow donor"}]}, "ground_state": {"method": "r²SCAN+rVV10", "program": "our DFT code", "energy_above_hull_meV_per_atom": 36, "magnetic_order": "none"}, "notes_on_the_results": {"notes": ["VASP then ran HSE06 on two of the defect's structures and on the perfect cell, with the atoms held. Those are the states that were stable in r²SCAN or might become so, and the hybrid hasn't tested any other charge. The valence-band top is the perfect cell's highest level, moved by r²SCAN's step from its k-point to the true top, and the gap of 1.0 eV is HSE06's by our DFT code. These values leave out spin–orbit coupling, which narrows the ground state's gap by 0.08 eV.", "As the Fermi level rises through the gap, the defect's charge goes from +1 to 0. (+1/0) is shallow: no deeper state of its electron was found, and a hydrogen-like model with a calculated band mass of 0.091 free-electron masses binds it by under 0.01 eV. No negative state was found to be stable in the gap.", "Counting from the valence-band top, the study from r²SCAN+rVV10's energies, in the same gap, has (+1/0) shallow, under 0.01 eV from the conduction-band bottom by a hydrogen-like model.", "At a charge of +1, it has 4 Se at 2.81 Å, where Hg had 4 Se at 2.66 Å.", "In HSE06 some of the charge is in a band at a charge of 0, so that state is left out.", "The 4f electrons of Nd are held in the core, so any band edge, level or trapping that they would bring is left out. At a charge of −1 the extra electrons spread widely from each of the search's usual starting structures that settled in PBEsol, whose conduction band lies too low. So four distorted starting structures were relaxed again at a k-point where that band lies 0.49 eV higher. The lowest structure that kept those electrons localised was relaxed in r²SCAN+rVV10 at the usual k-point, and kept them there too.", "These further numbers aren't settled. A state at a charge of 0 isn't counted, since some of the charge is in a band. If it is counted, then by HSE06's own states, at +1 and 0, (+1/0) lies 1.00 eV inside the conduction band. The energy of so spread an electron depends on the cell. At its one k-point, the perfect crystal's lowest empty level lies 1.20 eV above the conduction-band bottom, and the electron gains up to 0.10 eV by exchange with itself.", "The remaining notes are on the crystal's structure and ground state.", "In r²SCAN+rVV10, a gap as narrow as this crystal's is often half the real one, or less."]}, "run_times": {"this_property": ["Our DFT code, r²SCAN single point, 2 runs (6 atoms): 7 s (72 k-points) and 12 s (240 k-points) on 4 vCPUs (Intel Xeon 6975P-C).", "Our DFT code, r²SCAN single point with band energies, 2 runs (6 atoms, 135 k-points): 13 s (bands at 4 k-points) and 34 s (bands at 136 k-points) on 4 vCPUs.", "Our DFT code, HSE06 single point (6 atoms, 135 k-points): 59 s on 16 vCPUs (AMD EPYC).", "Our DFT code, r²SCAN single point with band energies (6 atoms, 135 k-points, bands at 4 k-points): 7 s on 4 vCPUs (AMD EPYC).", "Our DFT code, r²SCAN DFPT permittivity and Born charges with their ground state (6 atoms, 48 k-points): 3.3 min on 4 vCPUs (Intel Xeon 6975P-C).", "Our DFT code, r²SCAN DFPT Γ-point phonons with their ground state (6 atoms, 48 k-points): 7.2 min on 4 vCPUs (AMD EPYC).", "pydefect, finite-size charge corrections, 12 runs: 2 to 3 s each on 4 vCPUs (AMD EPYC), summing to 31 s.", "Its runs, timed or not, include those on the perfect crystal, and the semilocal search for the defect's structures."]}}